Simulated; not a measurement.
{"formula": "LiFe2F6", "space_group": "P4_2/mnm", "property": "altermagnetism and spin splitting", "method": {"name": "r²SCAN+U (U = 2.5 eV on Fe)", "program": "dft", "known_error": "Its classing of a given order agreed with a second analysis for all 137 antiferromagnets in our tests, and r²SCAN overstated the largest splitting by 40% in the one metal that we set against photoemission (Yang et al., arXiv:2405.12575)."}, "notes": ["The remaining notes are on the crystal's structure and ground state.", "A measured crystal that otherwise matches it is reported with a distortion to a lower symmetry, which the calculated one lacks.", "A real form can lie above another if it is made at high pressure or temperature. DFT can also misrank two forms, as r²SCAN puts rutile above anatase, and hcp Co above bcc.", "In our tests on five chlorides and bromides, the gap in r²SCAN with a U was up to 1.5 eV too narrow. We have tested no fluoride, whose gap may be several eV too narrow.", "r²SCAN+U can choose the wrong magnetic order, or give one to a crystal that really has none."], "structure": {"cell": {"a": 4.67, "c": 9.103}, "sites": [["Li", "2a", 0, 0, 0], ["Fe", "4e", 0, 0, 0.3373], ["F", "4f", 0.2951, 0.2951, 0], ["F", "8j", 0.2984, 0.2984, 0.3308]], "relaxed_in": "r²SCAN+U (U = 2.5 eV on Fe)", "starting_structure": "a calculated one from the Materials Project"}, "values": {"is_altermagnet": true, "largest_spin_moment_within_a_sphere_μB": 3.81, "wave_type": "d", "mean_splitting_in_the_top_1_eV_of_filled_states_eV": 0.009, "mean_splitting_in_the_bottom_1_eV_of_empty_states_eV": 0.008, "largest_splitting_in_those_filled_states_eV": 0.022, "is_clearly_below_other_sorts_of_order": true, "best_other_order_less_best_altermagnet_meV_per_magnetic_atom": 16}, "ground_state": {"method": "r²SCAN+U", "program": "dft", "energy_above_hull_meV_per_atom": 14, "magnetic_order": "antiferromagnetic"}, "notes_on_the_results": {"notes": ["In the calculated order, spins are parallel out to 2.96 Å, and opposed in all of the Fe–Fe pairs at 3.66 Å and in none at 4.67 Å. The real crystal's pattern can be another.", "It is an altermagnet, of d-wave type. No translation or inversion takes one spin's atoms to the other's, but a fourfold screw rotation does. So the two spins' bands are split, with a sign that changes across two surfaces through Γ. Of the orders that were searched, the best that isn't an altermagnet lies 16 meV per Fe higher. That compares the best order of each sort on the structure and k-points of the search's rougher runs, and so leaves out what each gains by relaxing. An order that alternates from cell to cell is no altermagnet. For each of the 5 distinct ways to double the cell, the one that is most like this order was also run, with no atom moved from this order's own relaxed structure. The lowest of those, which alternates across the (101) planes, lies 16 meV per Fe higher. The energy that is given for the best other order counts the lowest of the doubled cells too.", "The splittings leave out spin–orbit coupling, and are between each band and the same band of the other spin at its k-point. A mean splitting is over a mesh of 1,009 k-points that is skewed to keep off the planes where symmetry allows no splitting. The largest splitting found in the top 1 eV of the filled states is 0.022 eV, between −0.04 and −0.02 eV from the valence top, at a point near k = (0.25, 0.25, 0.5). Bands are paired in order of energy, which understates a splitting where they cross. Here k is in the reciprocal axes of the conventional cell.", "The remaining notes are on the crystal's structure and ground state.", "The crystal lies 14 meV per atom above another structure of this formula, a measured one (COD 1000239) in space group P4_2nm."]}, "run_times": {"this_property": ["r²SCAN+U single point with band energies (18 atoms, 192 k-points, bands at 504 k-points, spin-polarised): 31 s on 16 vCPUs (AMD EPYC).", "r²SCAN+U single point (18 atoms, 128 k-points, spin-polarised): 14 s on 4 vCPUs (AMD EPYC).", "r²SCAN+U single point, 5 runs (36 atoms, 64 k-points, spin-polarised): 18 to 24 s each on 16 vCPUs (AMD EPYC), summing to 1.8 min.", "Together these used 37 vCPU-minutes."]}}